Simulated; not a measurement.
{"formula": "Ca2Pd3Ga4Sn", "space_group": "P-4m2", "property": "optical response and colour of a metal", "method": {"name": "r²SCAN", "program": "dft", "known_error": "In our tests on 21 metals, its reflectance near 633 nm missed the measured one by 4 percentage points in the median, but by 19 to 28 in copper, TiN and AuAl₂, and in an earlier test by 38 in VN."}, "notes": ["The spectrum is that of independent particles, without local fields or spin–orbit coupling. The free electrons' damping isn't calculated, but taken as 0.1 eV. The transitions between bands are smeared by 0.1 eV, and their lifetimes, which would smooth peaks and dips, are left out.", "A reflectance is a flat surface's at normal incidence, and the colour is that of its mirror reflection in daylight. They and ε are means over polarisations. The film is free-standing and has that mean ε, and the sunlight is AM1.5G. The sphere is far smaller than the wavelength, and a value for a range is a mean over photon energy. The dip is the lowest clear local minimum from 390 to 750 nm, and its place is only rough.", "The lowest plasmon is taken as the first energy at which ε₁ rises through zero with an ε₂ under 2, or under 5 if that zero is sharp. The strongest peak of energy loss can lie far higher. Over 8 eV ε₁ often grazes zero, so the plasmon can be many eV wide, and another zero could have counted. Its energy hasn't been tested against measurement."], "structure": {"cell": {"a": 4.222, "c": 11.061}, "sites": [["Ca", "2g", 0, 0.5, 0.2598], ["Pd", "1a", 0, 0, 0], ["Pd", "2g", 0, 0.5, 0.6259], ["Ga", "1c", 0.5, 0.5, 0.5], ["Ga", "1d", 0, 0, 0.5], ["Ga", "2g", 0, 0.5, 0.8484], ["Sn", "1b", 0.5, 0.5, 0]], "relaxed_in": "r²SCAN", "starting_structure": "a calculated one from the Alexandria database"}, "values": {"unscreened_plasma_energy_of_free_electrons_eV": 5.19, "least_unscreened_plasma_energy_over_polarisations_eV": 3.07, "polarisation_of_plasmon_and_onset": "across c", "lowest_plasmon_eV": 12.89, "interband_onset_eV": null, "reflectance_percent": {"450 nm": 49, "550 nm": 56, "633 nm": 68, "650 nm": 69}, "permittivity_at_633_nm": {"ε1": -10, "ε2": 11}, "dip_in_reflectance": {"wavelength_nm": 400, "reflectance_percent": 44}, "interband_ε2": {"0.5 eV": 73, "0.75 eV": 63, "1 eV": 37, "1.25 eV": 22, "1.5 eV": 18, "2 eV": 9.8, "3 eV": 8.4, "5 eV": 5.9}, "plasmonic_quality_−ε1/ε2_at_633_nm": 0.97, "colour_CIELAB": {"L*": 80, "a*": 6, "b*": 9, "C*": 11}, "sunlight_absorbed_by_an_opaque_piece_percent": 32, "daylight_through_a_10_nm_film_percent": 40, "width_of_hyperbolic_range_eV": 0.0, "absorption_of_a_small_sphere_in_water_um2_per_um3": {"400 to 700 nm": 25, "700 to 1350 nm": 4.4}, "mean_interband_ε2_from_800_to_2500_nm": 41}, "ground_state": {"method": "r²SCAN", "program": "dft", "energy_above_hull_meV_per_atom": 48, "magnetic_order": "none"}, "notes_on_the_results": {"notes": ["The free electrons' plasma energy is 5.19 eV (6.0 across c and 3.1 along c). The plasmon is given for light polarised across c, where the crystal conducts best. That polarisation's ε₁ first rises through zero at 5.85 eV, but with an ε₂ of 4.5 that is too damped to count as a plasmon. With such a loss a zero counts only if its width is under a fifth of its energy, and this one's width is 3.10 eV. The lowest zero that is sharp, or has little loss, is the plasmon at 12.89 eV.", "For light polarised across c, the ε₂ of the transitions between bands is already over 1 at 0.3 eV, the lowest energy that is looked at, so no onset is given. A clear window, in which it stays under 1 just above the plasmon, is looked for only where the plasmon lies under 5 eV.", "At 633 nm, depending on the polarisation, it reflects 66% across c and 72% along c, a contrast of 6 points.", "The absorption of a small sphere of it in water has no strong, clear peak between 0.5 and 5 eV, but rises to 82 μm² per μm³ by 5 eV. The sphere's plasmon needs ε₁ near −3.5 and a small ε₂.", "From 2.90 eV to 3.46 eV, ε₁ is negative for one polarisation and positive for another, and that is the widest of several such stretches. But to count as hyperbolic it has to be larger in size than ε₂ in both, and no such range is 0.05 eV wide. Within that stretch it comes nearest at 3.08 eV, where ε is −2.7 + 8.6i across c and 0.92 + 8.9i along c."]}, "run_times": {"this_property": ["r²SCAN single point with independent-particle optics (10 atoms, 300 k-points, 75-point k-mesh for the optics, 156 bands, k·p interpolation between the k-points): 1.8 min on 4 vCPUs (AMD EPYC)."]}}